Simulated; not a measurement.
{"formula": "V4SnC2P", "space_group": "P-6m2", "property": "electric field gradients and quadrupole couplings", "method": {"name": "r²SCAN", "program": "dft", "known_error": "In our tests on 74 crystals, none a known magnet or with a U, 83 quadrupole couplings lay typically 10% from the measured ones, but small ones can be far off, and in four salts with nearly degenerate d orbitals Fe's Mössbauer splittings were mostly 1.6 to 3 times too large."}, "notes": ["The gradients are for atoms at rest. Vzz is the tensor's principal value of largest size. A coupling is the size of eQVzz/h, for the isotope's tabulated quadrupole moment Q (Stone, IAEA, INDC(NDS)-0833, 2021). A site's number counts its element's sites in the structure's order.", "Spin–orbit coupling is left out, which can move the gradients at and beside Sn. In our tests it moved some heavy elements' by next to nothing, and Bi's in Bi₂Se₃ by over half.", "The gradients are those of the magnetic state, whose order, uneven filling of the orbitals or slight distortion can give a site a gradient or an asymmetry that the structure's symmetry forbids. Where it makes a site's atoms differ, the largest is given. An NQR line leaves out the hyperfine field of that order, which would split it.", "The remaining notes are on the crystal's structure and ground state.", "r²SCAN puts grey tin, the reference for Sn, about 0.1 eV per atom too far below white tin, the metal (against the real difference in Mehl et al., arXiv:2010.07168). So a metal's formation energy can be about 0.1 eV too high for each Sn atom, as our fit to measured intermetallics also finds, with a wide scatter. That changes its energy above the hull only where elemental Sn is a competing phase.", "r²SCAN can give a metal moments that are too large, or that the real one lacks, and can choose the wrong order."], "caution": "Some of these results are doubtful; see the notes after them.", "structure": {"cell": {"a": 3.069, "c": 11.993}, "sites": [["V", "2g", 0, 0, 0.3645], ["V", "2h", "1/3", "2/3", 0.189], ["Sn", "1a", 0, 0, 0], ["C", "2i", "2/3", "1/3", 0.2718], ["P", "1d", "1/3", "2/3", 0.5]], "relaxed_in": "r²SCAN", "starting_structure": "a calculated one from the Open Quantum Materials Database"}, "values": {"sites": {"V1": {"Vzz_1e21_V_per_m2": -0.96, "asymmetry": 0.12, "Vzz_axis": "along c", "isotope": "51V", "quadrupole_coupling_size_MHz": 1.21, "highest_NQR_line_MHz": 0.258}, "V2": {"Vzz_1e21_V_per_m2": 0.57, "asymmetry": 0.1, "Vzz_axis": "along c", "isotope": "51V", "quadrupole_coupling_size_MHz": 0.723, "highest_NQR_line_MHz": 0.155}, "Sn": {"Vzz_1e21_V_per_m2": -26.8, "asymmetry": 0.04}, "C": {"Vzz_1e21_V_per_m2": 0.35, "asymmetry": 0.14}, "P": {"Vzz_1e21_V_per_m2": -3.43, "asymmetry": 0.06}}}, "ground_state": {"method": "r²SCAN", "program": "dft", "energy_above_hull_meV_per_atom": 73, "magnetic_order": "antiferromagnetic"}, "notes_on_the_results": {"notes": ["By Löwdin's projections, V1's d orbitals hold 3.95 electrons, and dxy + dx²−y² − (dxz + dyz)/2 − dz² is −0.04, with z along the axis of Vzz; V2's d orbitals hold 3.93 electrons, and dxy + dx²−y² − (dxz + dyz)/2 − dz² is −0.08, with z along the axis of Vzz. These counts move charge from anions to cations, so they compare only between sites with like neighbours, and to about 0.03 electron. A positive imbalance makes Vzz more positive, but uneven p orbitals, which aren't counted, often outweigh it.", "At Sn, C and P, a coarser mesh of k-points may change the gradient by up to a quarter, or by 0.04 × 10²¹ V/m² where it is small.", "The remaining notes are on the crystal's structure and ground state.", "In its magnetic order, a distortion shifts atoms by up to 0.01 Å, which is averaged out in the structure that is given."]}, "run_times": {"this_property": ["r²SCAN single point with electric field gradients, 2 runs (16 atoms, spin-polarised): 73 s (432 k-points) and 87 s (936 k-points) on 16 vCPUs (Intel Xeon).", "r²SCAN single point (16 atoms, 640 k-points, spin-polarised): 1.8 min on 16 vCPUs (Intel Xeon).", "Together these used 71 vCPU-minutes."]}}